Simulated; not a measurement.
{"formula": "Ti2Co3", "space_group": "I4/mmm", "property": "magnetic moments under pressure", "method": {"name": "r²SCAN, from cells of slightly less and more volume with the shape and atoms relaxed, at 0 K", "program": "dft", "known_error": "In our tests of r²SCAN on three strongly magnetic metals, the net moment's fall with pressure was within 12% of the measured one in two of them, but three times too small in YFe₂, and in 29 crystals whose d ln m/d ln V was 1 or more, another meta-GGA found no magnetic order in half, and typically differed by a factor of two in the rest."}, "notes": ["The remaining notes are on the crystal's structure and ground state.", "r²SCAN puts the magnetic metals Cr, Fe and Co too low in energy beside many of their compounds, so one that has been made can seem unstable, most of all where that element is among its competing phases.", "r²SCAN can give a metal moments that are too large, or that the real one lacks, and can choose the wrong order."], "values": {"log_moment_slope_with_log_volume": 1.47, "hydrostatic_bulk_modulus_GPa": 160}, "structure": {"cell": {"a": 2.984, "c": 14.466}, "sites": [["Ti", "4e", 0, 0, 0.3963], ["Co", "2a", 0, 0, 0], ["Co", "4e", 0, 0, 0.2024]], "relaxed_in": "r²SCAN", "starting_structure": "a calculated one from the Open Quantum Materials Database"}, "ground_state": {"method": "r²SCAN", "program": "dft", "energy_above_hull_meV_per_atom": 14, "magnetic_order": "ferromagnetic"}, "notes_on_the_results": {"notes": ["With 2% less and more volume (steps of 0.02 in ln V), and the shape and atoms relaxed, in the same magnetic order, the pressure changes by +3.34 and −3.07 GPa, which is a bulk modulus of 160 GPa. Each 1% of volume changes a by 0.31% and c by 0.38%.", "The integral of the spin density's size, which is 1.23 μB per atom, changes by −2.97% when squeezed and by +2.91% when stretched, so d ln m/d ln V is 1.47. The net moment changes by −0.071 and +0.063 μB per formula unit.", "The remaining notes are on the crystal's structure and ground state.", "The crystal's relaxation began in space group Cmcm with 10 atoms in the primitive cell, and ended within 0.03 Å of the higher symmetry of space group I4/mmm."]}, "run_times": {"this_property": ["r²SCAN relaxation in a fixed cell, 6 runs (10 atoms, 672 k-points, spin-polarised): from 27 s (1 step) to 65 s (4 steps) on 16 vCPUs (Intel Xeon), summing to 4.6 min."]}}